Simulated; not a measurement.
{"step": "AlH(N(CH3)3)* → AlH* + N(CH3)3*", "face": "RuAl(110)", "about": "Part of a network of reactions for the thermal atomic layer deposition of RuAl on itself. The slab was cut from the crystal at rev-vdW-DF2's lattice (a = 2.993 Å), and is 6.3 Å thick, with its lowest 50% of atoms held and Al and Ru outermost. In rev-vdW-DF2 its surface energy is 42% above that of the lowest face that was tried, (100), at chemical potentials midway between those of the film's equilibria with its two neighbouring solids. In rev-vdW-DF2's tests of this slab with Cl, CO and an adatom, a finer k-mesh than the energies' moved an energy of adsorption by up to 0.007 eV (0.4%), a wider cell (where the site was the same) by 0.01 eV (0.6%), and more held layers by 0.05 eV (2.7%), where the percentages are of those energies' mean size. The clean slab has no moment in rev-vdW-DF2, but r²SCAN+rVV10 has a magnetic state that is 1 meV an atom lower, which isn't used.", "method": "Plane-wave PAW DFT in our DFT code. rev-vdW-DF2 made the structures and vibrations, from starts that learned potentials proposed, and r²SCAN+rVV10, optB88-vdW and RPBE are single points on those structures. optB88-vdW is close kin to rev-vdW-DF2, so their agreement shows little, and RPBE has no dispersion, so it binds large fragments too weakly. A star marks what is adsorbed. Each fragment is alone in its cell on a clean face, where a film that grows is crowded and rough. Energies are electronic, with no zero-point energy unless they say so. The slab is Al32Ru32, with its lowest 32 atoms held, in a cell of 1.01 nm² by 25 Å, with a dipole correction. Its k-mesh is 2×2 shifted for structures and 3×3 for energies, which are extrapolated from a Gaussian smearing of 0.2 eV. Each energy had a search for lower electronic states. rev-vdW-DF2's also tested for a magnet, and the other methods have spin only where it found one. Wavenumbers are with the slab held still, so by the reduced mass the stretch of a bond to one of its atoms is too low, by up to about half where that atom is much the lighter. Reactants and products are each at their lowest found, and apart, from runs that aren't among those timed here. Atoms count as bonded within 1.22 times the sum of their covalent radii plus 0.1 Å, and hollows of different stacking aren't told apart.", "search": "The learned potential PET-MAD began 18 scans and 40 guesses with the bonds half made, and refined the lowest, which it also tried at 24 other places. Another learned potential climbed from 32 copies of the lowest tops. DFT tried 3 of the lowest paths, and a lower one may exist. Moves between sites and conformers are taken to be faster than the step. One calculator jumped between all these structures, which is the likely cause of any warning on its trajectory's energy.", "known_errors": ["Against 15 barriers of small molecules on Ru, Rh, Ir and NiAl, derived from measurements (three are those of functionals that match molecular beams, one of them RPBE), the mean absolute error was 0.41 eV (46% of the mean size) in rev-vdW-DF2, 0.50 (55%) in r²SCAN+rVV10, 0.35 (39%) in optB88-vdW and 0.16 (18%) in RPBE. On average rev-vdW-DF2 put the 7 from the gas 0.56 eV (77%) too low, the 5 splittings on the surface 0.29 eV (31%) too low and the 3 recombinations 0.28 eV (22%) too high. In rev-vdW-DF2, 29 differences between them of over 0.2 eV (0.87 on average) were 58% off, and 86% had the right sign. So rev-vdW-DF2 missed our pass mark (0.2 eV and 25%, with differences under 50% off and 85% right in sign). RPBE met it. Trends between faces are barely tested. No measured case had a halogen, a precursor or a large ligand, or was on Mo or a silicide.", "In all 26 whole reactions that were checked against tabulated enthalpies (of metal halides, carbonyls and RuO₄), all four methods put the way from the gaseous precursor to the film too far uphill, by a mean 1.6 to 1.9 eV a molecule (47% to 57% of the mean size). Their spread doesn't show this error, and how it's shared among the steps is unknown.", "A random 162 steps were searched again on PET-MAD alone, about three times as hard and from another seed. In rev-vdW-DF2 its top was over 0.1 eV lower (about 14% of a typical barrier) in 24, and that much higher in 11. Only 10 of the lower ones were converged saddles that lead to the products, and those were at most 0.5 eV lower.", "As a test of the program alone, VASP made r²SCAN+rVV10 single points on the same structures for 1099 steps of smaller fragments without spin. Its barriers differed from our DFT code's by a mean 0.004 eV (0.6% of their mean size), and by at most 0.03."], "outcome": "The top is a saddle that was converged on DFT's forces, with a negative curvature along its mode. DFT relaxations from its two sides gave the structures before and after it. Those could stop at 0.05 eV/Å, so either may be a shelf and no true minimum.", "top_above_the_reactants_eV": {"rev-vdW-DF2": 1.07, "r²SCAN+rVV10": 1.25, "optB88-vdW": 1.03, "RPBE": 1.11, "range": "0.22 eV, 20% of their mean size (0.22 eV without RPBE)"}, "reaction_energy_eV": {"rev-vdW-DF2": 0.41, "r²SCAN+rVV10": 0.51, "optB88-vdW": 0.4, "RPBE": 0.78, "range": "0.38 eV, 72% of their mean size (0.11 eV without RPBE)", "signs": "agree"}, "rates": {"about": "By transition-state theory, at kT/h over the highest in free energy of the top and the two sides, with no tunnelling, diffusion or count of equivalent paths. Where two fragments meet, a constant is per site, and is to be multiplied by both coverages. The adsorbate's atoms vibrate harmonically on a rigid slab, with imaginary modes and those under 50 cm⁻¹ raised to that, which understates the entropy of what is loosely bound.", "°C": [200, 300, 400], "forward": {"rev-vdW-DF2_zero_point_change_to_the_top_eV": -0.1, "rev-vdW-DF2_prefactor_over_the_top_at_300_°C_per_s": "3.1e+13", "log10_rate_constant_per_s": {"rev-vdW-DF2": [3.0, 4.9, 6.2], "r²SCAN+rVV10": [1.1, 3.3, 4.9], "optB88-vdW": [3.5, 5.3, 6.6], "RPBE": [2.7, 4.6, 6.0], "range": [2.4, 2.0, 1.7], "range_without_RPBE": [2.4, 2.0, 1.7]}}, "backward": {"rev-vdW-DF2_zero_point_change_to_the_top_eV": -0.06, "rev-vdW-DF2_prefactor_over_the_top_at_300_°C_per_s": "5.9e+13", "log10_rate_constant_per_s": {"rev-vdW-DF2": [7.3, 8.5, 9.3], "r²SCAN+rVV10": [6.5, 7.8, 8.7], "optB88-vdW": [7.7, 8.8, 9.6], "RPBE": [10.9, 11.5, 11.9], "range": [4.4, 3.7, 3.2], "range_without_RPBE": [1.2, 1.0, 0.9]}}}, "in_rev-vdW-DF2": {"apart": {"AlH(N(CH3)3)*": "Al to 2 Al and 2 Ru; H to 1 Ru", "AlH*": "Al to 2 Al and 2 Ru; H to 1 Ru", "N(CH3)3*": "N to 1 Ru"}, "along_the_path": {"before": {"eV_against_the_top_on_the_structures_mesh": -1.08, "parting_Al1–N6_Å": 2.03, "bonded": "Al to 2 Al and 2 Ru; H to 1 Ru"}, "top": {"eV_against_the_top_on_the_structures_mesh": 0.0, "parting_Al1–N6_Å": 3.61, "bonded": "Al to 2 Al and 2 Ru; H to 1 Ru"}, "after": {"eV_against_the_top_on_the_structures_mesh": -0.66, "parting_Al1–N6_Å": 4.67, "bonded": "Al to 2 Al and 2 Ru; N to 1 Ru; H to 1 Ru"}}, "at_the_top": {"bonds_to_the_slab_Å": {"Al1–Ru(s)": [2.38, 2.43], "Al1–Al(s)": [2.83, 2.85], "H15–Ru(s)": [1.7]}, "own_bonds_Å": {"C2–N6": 1.46, "N6–C7": 1.46, "N6–C11": 1.45, "Al1–H15": 1.92}, "bader_charge_e": 0.72, "bader_charges_e": {"Al1": 1.16, "C2": 0.32, "N6": -0.96, "C7": 0.33, "C11": 0.33}, "work_function_eV": {"clean": 4.91, "with_it": 4.18}, "d_band_centre_of_the_bonded_atoms_when_clean_eV": -0.83, "largest_move_of_a_slab_atom_Å": 0.14, "wavenumbers_cm-1": "84i 36 49 56 64 95 145 221 249 260 273 284 300 370 411 420 608 815 1019 1025 1031 1076 1078 1159 1250 1253 1381 1387 1410 1416 1421 1425 1436 1447 1449 1588 2806 2816 2828 2906 2925 2957 2994 2996 3001", "structure_Å": "Al1 0.00 0.00 1.86; C2 4.31 -1.91 3.36; H3 4.75 -1.99 4.39; H4 4.11 -2.92 2.98; H5 5.06 -1.43 2.71; N6 3.08 -1.12 3.36; C7 3.33 0.23 3.83; H8 2.41 0.83 3.75; H9 4.10 0.71 3.20; H10 3.68 0.25 4.88; C11 2.06 -1.78 4.16; H12 1.12 -1.20 4.12; H13 2.35 -1.87 5.23; H14 1.86 -2.79 3.76; H15 -1.06 -1.60 1.75; Al(s) -1.73 1.17 -0.05; Al(s) 1.73 -1.27 -0.02; Ru(s) -0.92 -1.36 0.07; Ru(s) 0.89 1.22 0.02"}}, "run_times": ["a search for a fragment's poses with the learned potential PET-MAD (79 atoms): 608 s on 16 vCPUs (Intel Xeon).", "a search for a step's saddles with the learned potential PET-MAD (79 atoms): 1,035 s on 16 vCPUs (AMD EPYC).", "rev-vdW-DF2 search for a saddle and its ends in our DFT code, with the learned potential PET-MAD choosing the steps, 2 runs (79 atoms): 464 to 1,768 s each on 16 vCPUs (AMD EPYC).", "rev-vdW-DF2 relaxation of a slab in our DFT code (64 atoms): 22 s on 16 vCPUs (AMD EPYC).", "rev-vdW-DF2 single point on a slab in our DFT code, with a search for lower electronic states, 3 runs (64 to 79 atoms): 15 to 615 s each on 16 vCPUs (AMD EPYC, Intel Xeon).", "r²SCAN+rVV10 single point on a slab in our DFT code, with a search for lower electronic states, 2 runs (64 to 79 atoms): 102 to 202 s each on 16 vCPUs (AMD EPYC, Intel Xeon).", "optB88-vdW single point on a slab in our DFT code, with a search for lower electronic states, 2 runs (64 to 79 atoms): 29 to 34 s each on 16 vCPUs (AMD EPYC).", "RPBE single point on a slab in our DFT code, with a search for lower electronic states, 2 runs (64 to 79 atoms): 24 to 25 s each on 16 vCPUs (AMD EPYC).", "searches for saddles and their ends with a learned potential, and not DFT (79 atoms): 30 s on one shared H100.", "rev-vdW-DF2 force constants of an adsorbate by finite differences in our DFT code, 3 runs (79 atoms): 345 to 559 s each on 16 vCPUs (AMD EPYC, Intel Xeon)."]}